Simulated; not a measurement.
{"formula": "LaCo2AlC", "space_group": "Cmcm", "property": "magnetic ground state among collinear orders", "method": {"name": "r²SCAN", "program": "dft", "known_error": "On metals of V to Ni other than oxides and halides in our tests, it told rightly whether a magnet has a net moment or is an antiferromagnet in 82 of 96, made strong magnets' net moments 14% too large on average, and gave moments to 13 of 22 that have no magnetic order. Its competing phases and elements may have used any of our builds. Put on one zero, their energies agreed within 0.13 meV per atom in nine of ten, but about one magnetic run in fifty ended in another state."}, "notes": ["The moments are spins alone, and a site's is that within a sphere whose radius is about 0.4 of its atom's shortest bond.", "r²SCAN puts the magnetic metals Cr, Fe and Co too low in energy beside many of their compounds, so one that has been made can seem unstable, most of all where that element is among its competing phases.", "Plain r²SCAN's moments in the antiferromagnetic metals that we tested were about right where the measured ones are large, but 1 to 2 μB too high where those are about 2 μB or less. Plain r²SCAN also gives moments, small or large, to many metals that have no magnetic order."], "caution": "Some of these results are doubtful; see the notes after them.", "values": {"magnetic_order": "antiferromagnetic", "kind_of_order_is_decided_in_this_method": true, "net_moment_μB_per_formula_unit": 0.0, "site_moments_μB": {"Co": [0.85, -0.85], "Al": [0.05, -0.05]}, "list_of_orders": [{"order": "the ground state's order (spins opposed in none of the Co–Co pairs at 2.54 Å, none at 2.98 Å and all at 3.49 Å)", "energy_meV_per_magnetic_atom": -8.2}, {"order": "spins opposed in all of the Co–Co pairs at 2.54 Å, none at 2.98 Å and all at 3.49 Å (0.4 μB on Co)", "energy_meV_per_magnetic_atom": -4.7}, {"order": "spins opposed in none of the Co–Co pairs at 2.54 Å, half at 2.98 Å and all at 3.49 Å (0.4 μB on Co)", "energy_meV_per_magnetic_atom": -0.4}, {"order": "no moments", "energy_meV_per_magnetic_atom": 0}]}, "structure": {"cell": {"a": 4.124, "b": 10.812, "c": 6.794}, "sites": [["La", "4c", 0, 0.4386, 0.25], ["Co", "8f", 0, 0.1575, 0.0671], ["Al", "4c", 0, 0.7231, 0.25], ["C", "4a", 0, 0, 0]], "relaxed_in": "r²SCAN", "starting_structure": "a calculated one from the Alexandria database"}, "ground_state": {"method": "r²SCAN", "program": "dft", "energy_above_hull_meV_per_atom": 139}, "notes_on_the_results": {"notes": ["By their coarse meshes of k-points, the list's energies can be several meV off.", "Spins are parallel out to 3.01 Å, and opposed in all of the Co–Co pairs at 3.53 Å and in none at 4.12 Å. The spins form (010) layers 2.0 to 3.4 Å apart, two up and two down. DFT often gives a metal weak moments that the real one lacks, so this one's may not be real.", "This is the lowest state found from 15 collinear starts. The list's distances and energies, per Co, are from rougher runs with fewer k-points, on the structure relaxed from parallel spins. With the two compared states relaxed and with the full k-points, this state lies 14.2 meV per Co below the state without moments."]}}